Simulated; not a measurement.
{"formula": "V2ReSi", "space_group": "Ama2", "property": "electric field gradients and quadrupole couplings", "method": {"name": "r²SCAN", "program": "dft", "known_error": "In our tests on 74 crystals, 83 quadrupole couplings of various elements lay typically 10% from the measured ones, and within 25% four times in five, though small ones can be far off."}, "notes": ["The gradients are for atoms at rest. Vzz is the tensor's principal value of largest size. A coupling is the size of eQVzz/h, for the isotope's tabulated quadrupole moment Q (Stone, IAEA, INDC(NDS)-0833, 2021). A site's number counts its element's sites in the structure's order. The gradients are calculated with harder PAW data than usual, which can change the gradients at elements other than Re by about a tenth.", "Spin–orbit coupling is left out, which can move the gradients at and beside Re. In our tests it moved some heavy elements' by next to nothing, and Bi's in Bi₂Se₃ by over half."], "caution": "Some of these results are doubtful; see the notes after them.", "values": {"sites": {"V1": {"Vzz_1e21_V_per_m2": 1.29, "asymmetry": 0.04, "isotope": "51V", "quadrupole_coupling_size_MHz": 1.62, "highest_NQR_line_MHz": 0.347}, "V2": {"Vzz_1e21_V_per_m2": -1.71, "asymmetry": 0.35, "isotope": "51V", "quadrupole_coupling_size_MHz": 2.15, "highest_NQR_line_MHz": 0.455}, "Re": {"Vzz_1e21_V_per_m2": 13.8, "asymmetry": 0.24, "Vzz_axis": "towards a neighbouring V", "isotope": "187Re", "quadrupole_coupling_size_MHz": 647, "highest_NQR_line_MHz": 192}, "Si": {"Vzz_1e21_V_per_m2": 0.65, "asymmetry": 0.8}}}, "structure": {"cell": {"a": 4.639, "b": 6.704, "c": 6.688}, "sites": [["V", "4a", 0, 0, 0], ["V", "4b", 0.25, 0.1248, 0.3757], ["Re", "4b", 0.25, 0.3736, 0.1259], ["Si", "4b", 0.25, 0.2561, 0.7501]], "relaxed_in": "r²SCAN", "starting_structure": "a guess, made by putting other elements into another crystal's structure, and relaxing or resizing it with learned potentials"}, "ground_state": {"method": "r²SCAN", "program": "dft", "energy_above_hull_meV_per_atom": 0, "magnetic_order": "none"}, "notes_on_the_results": {"notes": ["By Löwdin's projections, Re's d orbitals hold 6.16 electrons, and dxy + dx²−y² − (dxz + dyz)/2 − dz² is 0.00, with z along the axis of Vzz. These counts move charge from anions to cations, so they compare only between sites with like neighbours, and to about 0.03 electron. A positive imbalance makes Vzz more positive, but uneven p orbitals, which aren't counted, often outweigh it.", "At V1, V2 and Si, a coarser mesh of k-points may change the gradient by up to a quarter, or by 0.04 × 10²¹ V/m² where it is small.", "Where the asymmetry is near 1, Vzz's sign and axis say little."]}, "run_times": {"this_property": ["r²SCAN single point with electric field gradients, 2 runs (8 atoms, 800 eV cutoff): 38 s (1,764 k-points) and 93 s (3,744 k-points) on 16 vCPUs (Intel Xeon).", "r²SCAN single point (8 atoms, 864 k-points): 43 s on 4 vCPUs (Intel Xeon).", "Together these used 38 vCPU-minutes."]}}